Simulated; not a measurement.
{"series": "Sb on Cd's site in different crystals", "what_changes": "the host, in order of its band gap", "about": "These values are gathered from the members' own records, and the series may have further members that aren't given here. A pair of members is compared in the methods that have both. The methods disagree on it if two put it in opposite orders, each by more than any stated margin, and it's otherwise too close to tell if one is within that margin. Signs are counted likewise. A percentage is null where the mean size is within the margin. Agreement between methods doesn't show that they're right.", "quantities": [{"quantity": "the donor level, at which it stops being positive, in eV below the conduction-band bottom", "methods_and_checks": ["Each member is one guest atom in a supercell at one k-point, corrected for the cell's size, and usually by a larger cell in r²SCAN, which in narrow gaps has four. With VASP its structures were searched for in PBEsol and relaxed in r²SCAN, with rVV10 where that is named. The hybrids HSE06 and DD-RSH-CAM, in our DFT code, start mainly from those and from each other's, and r²SCAN's levels are set against HSE06's band edges, so the three aren't independent. Spin–orbit coupling is left out. Where an element has several sites, members may be on different ones. A value that isn't settled is left out, and the members' own records have further doubts. On 104 measured levels r²SCAN was 14% of the gap off on average, which passed our mark. It missed on 3d metals on a site and in Ge. On 105 measured levels HSE06 was 13% of the gap off on average, which passed our mark. It missed on 3d metals on a site, on interstitials and in Ge. On 98 measured levels DD-RSH-CAM was 16% of the gap off on average, which passed our mark. It missed on 3d metals on a site, on interstitials, in Ge, on single acceptors, on interstitial hydrogen and on 3d metals. The tests of the method as it's run here weren't blind: the calculation, and our rules for which values count, were refined after results on those cases had been seen, though nothing was fitted to them. In earlier blind tests against measurement, all three passed our mark on hydrogen and missed it on single donors, and r²SCAN passed it on 3d metals and missed it on single acceptors. A level in the gap is never negative, so the tally of signs says nothing here."], "members": [{"member": "CdSe (P6_3mc)", "note": "A hydrogen-like model gives it in each method.", "r²SCAN+rVV10": 0.02, "HSE06": 0.02, "DD-RSH-CAM": 0.02}, {"member": "CdTe (F-43m)", "note": "It rests on a trapped carrier's orbital in r²SCAN+rVV10.", "r²SCAN+rVV10": 0.38, "HSE06": 0.21, "DD-RSH-CAM": 0.43}, {"member": "CdS (F-43m)", "note": "A hydrogen-like model gives it in HSE06. It rests on a trapped carrier's orbital in r²SCAN.", "r²SCAN": 0.26, "HSE06": 0.03, "DD-RSH-CAM": 0.17}, {"member": "CdS (P6_3mc)", "note": "It rests on a trapped carrier's orbital in r²SCAN+rVV10. It isn't settled in HSE06.", "r²SCAN+rVV10": 0.35, "DD-RSH-CAM": 0.33}, {"member": "Mg3CdTe4 (P-43m)", "r²SCAN+rVV10": 1.07, "HSE06": 1.07, "DD-RSH-CAM": 1.38}], "agreement": {"margin": 0.05, "all methods": {"on_each_member's_sign": {"agree": 3, "disagree": 0, "too_close_to_tell": 2}, "on_each_pair's_order": {"agree": 7, "disagree": 0, "too_close_to_tell": 2}}, "r²SCAN+rVV10 against DD-RSH-CAM": {"on_each_member's_sign": {"agree": 3, "disagree": 0, "too_close_to_tell": 1}, "on_each_pair's_order": {"agree": 5, "disagree": 0, "too_close_to_tell": 1}, "mean_difference": -0.085, "mean_absolute_difference_as_percent_of_the_mean_size": 17.6, "mean_absolute_difference_in_changes_between_members_as_percent_of_their_mean_size": 24.9}, "HSE06 against DD-RSH-CAM": {"on_each_member's_sign": {"agree": 2, "disagree": 0, "too_close_to_tell": 2}, "on_each_pair's_order": {"agree": 5, "disagree": 0, "too_close_to_tell": 1}, "mean_difference": -0.167, "mean_absolute_difference_as_percent_of_the_mean_size": 33.5, "mean_absolute_difference_in_changes_between_members_as_percent_of_their_mean_size": 23.3}}}, {"quantity": "the acceptor level, at which it turns negative, in eV above the valence-band top", "methods_and_checks": ["Each member is one guest atom in a supercell at one k-point, corrected for the cell's size, and usually by a larger cell in r²SCAN, which in narrow gaps has four. With VASP its structures were searched for in PBEsol and relaxed in r²SCAN, with rVV10 where that is named. The hybrids HSE06 and DD-RSH-CAM, in our DFT code, start mainly from those and from each other's, and r²SCAN's levels are set against HSE06's band edges, so the three aren't independent. Spin–orbit coupling is left out. Where an element has several sites, members may be on different ones. A value that isn't settled is left out, and the members' own records have further doubts. On 104 measured levels r²SCAN was 14% of the gap off on average, which passed our mark. It missed on 3d metals on a site and in Ge. On 105 measured levels HSE06 was 13% of the gap off on average, which passed our mark. It missed on 3d metals on a site, on interstitials and in Ge. On 98 measured levels DD-RSH-CAM was 16% of the gap off on average, which passed our mark. It missed on 3d metals on a site, on interstitials, in Ge, on single acceptors, on interstitial hydrogen and on 3d metals. The tests of the method as it's run here weren't blind: the calculation, and our rules for which values count, were refined after results on those cases had been seen, though nothing was fitted to them. In earlier blind tests against measurement, all three passed our mark on hydrogen and missed it on single donors, and r²SCAN passed it on 3d metals and missed it on single acceptors. A level in the gap is never negative, so the tally of signs says nothing here."], "members": [{"member": "CdSe (P6_3mc)", "note": "None is counted, though there may be one, in each method."}, {"member": "CdTe (F-43m)", "note": "None is counted, though there may be one, in r²SCAN+rVV10 and HSE06.", "DD-RSH-CAM": 1.89}, {"member": "CdS (F-43m)", "note": "None is counted, though there may be one, in each method."}, {"member": "CdS (P6_3mc)", "note": "None is counted, though there may be one, in each method."}, {"member": "Mg3CdTe4 (P-43m)", "r²SCAN+rVV10": 2.22, "HSE06": 2.12, "DD-RSH-CAM": 2.44}]}, {"quantity": "formation energy from the elements at 0 K, with the Fermi level in mid-gap, in eV", "methods_and_checks": ["The guest comes from its element at 0 K, and any atom that it replaces returns to its own, so no compound limits their chemical potentials. The Fermi level is in the middle of HSE06's gap, and each method has its own lowest charge there. The elements have r²SCAN's structures and magnetic orders in each method, but for weak moments and moves worth under 0.05 eV, and any change that r²SCAN found in a larger supercell is added in each. Unless it's noted otherwise, the r²SCAN and rev-vdW-DF2 values are VASP's, shifted by our DFT code's difference from it on single points in r²SCAN. The HSE06 value comes from the same code and supercells as its levels, with no dispersion forces. The rev-vdW-DF2 value comes from single points in VASP on r²SCAN's structures and spins, at each charge within 0.5 eV of the lowest in r²SCAN. HSE06's and rev-vdW-DF2's formation energies haven't been checked against measurements."], "members": [{"member": "CdSe (P6_3mc)", "r²SCAN+rVV10": 1.77, "HSE06": 1.87, "rev-vdW-DF2": 1.41}, {"member": "CdTe (F-43m)", "r²SCAN+rVV10": 1.96, "HSE06": 2.1, "rev-vdW-DF2": 1.65}, {"member": "CdS (F-43m)", "r²SCAN": 1.85, "HSE06": 1.89, "rev-vdW-DF2": 1.44}, {"member": "CdS (P6_3mc)", "r²SCAN+rVV10": 1.92, "rev-vdW-DF2": 1.55}, {"member": "Mg3CdTe4 (P-43m)", "r²SCAN+rVV10": 2.17, "HSE06": 2.31, "rev-vdW-DF2": 1.85}], "agreement": {"margin": 0.1, "all methods": {"on_each_member's_sign": {"agree": 5, "disagree": 0}, "on_each_pair's_order": {"agree": 7, "disagree": 0, "too_close_to_tell": 2}}, "r²SCAN+rVV10 against rev-vdW-DF2": {"on_each_member's_sign": {"agree": 4, "disagree": 0}, "on_each_pair's_order": {"agree": 5, "disagree": 0, "too_close_to_tell": 1}, "mean_difference": 0.34, "mean_absolute_difference_as_percent_of_the_mean_size": 21.1, "mean_absolute_difference_in_changes_between_members_as_percent_of_their_mean_size": 15.5}, "HSE06 against rev-vdW-DF2": {"on_each_member's_sign": {"agree": 4, "disagree": 0}, "on_each_pair's_order": {"agree": 5, "disagree": 0, "too_close_to_tell": 1}, "mean_difference": 0.455, "mean_absolute_difference_as_percent_of_the_mean_size": 28.7, "mean_absolute_difference_in_changes_between_members_as_percent_of_their_mean_size": 2.6}}}]}